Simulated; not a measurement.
{"property": "formation energy and charge levels of a defect in a 2D semiconductor or insulator", "host": "monolayer MoS₂ (2H)", "formula": "MoS2", "defect": "an adatom of N", "symbol": "N_ad", "series": ["Adatoms on monolayer MoS₂, with what is put in changing", "Monolayers with N as an adatom, with the host changing", "N_ad in monolayer MoS₂, with the biaxial strain changing"], "method": "Plane-wave PAW DFT in our DFT code, on a free-standing monolayer that repeats only in its plane, with no symmetry and no vibrations. r²SCAN+rVV10 made 100 rough relaxations in a cell of 48 sites at one k-point, from different sites, remade bonds, random moves and net spins, and from the lowest neutral shapes among 120 relaxations in the learned potential PET-MAD and in another. r²SCAN+rVV10 relaxed the lowest few at each charge in the main cell of 108 sites at Γ, and HSE06, which has no dispersion here, relaxed the lowest few of those, and each charge's shape at the next. r²SCAN+rVV10 also tried HSE06's lowest. rev-vdW-DF2 relaxed only r²SCAN+rVV10's lowest, or failing that HSE06's. Each of these three functionals has its own lattice, which is held. Forces were brought under 0.025 eV/Å. The charges from −2 to +2 were tried. The screened hybrid is a single point on HSE06's structure. It is r²SCAN with a share of exact exchange that follows the sheet's calculated screening, from 6% at short range to 100% at long range. Spin–orbit coupling is only in the values that name it, which are single points with any moment along the normal. Each listed charge's lowest state in the main cell was tested by our DFT code's search for lower electronic states. A charged cell is corrected to a lone defect by our own form of the dielectric-slab correction (after Komsa and others, Phys. Rev. X 4, 031044), with r²SCAN+rVV10's static polarisabilities and the far atoms' potentials.", "lab_check_and_known_error": "This kind missed its lab check for levels, sites and ionisation energies, and passed it for the type of doping. The levels were measured by tunnelling in Mo and W dichalcogenides on substrates, while these sheets are free, and are themselves uncertain by 0.1 to 0.35 eV. With spin–orbit shifts added, HSE06's one-electron levels missed 21 measured depths by 0.30 eV on average (14% of the gap, against a mark of 10%), mostly by being shallower, and ordered 87% of clearly different pairs rightly. Its charge transition levels missed 12 by 0.29 eV (15%), the screened hybrid's by 0.27 (14%), and both ordered only 55% rightly. HSE06 had the measured type of doping in 24 of 26 cases, and the site, shape or spin in 10 of 14, some of them measured on thicker crystals, and two hosts' ionisation energies missed by 3% on average. Before doubtful measurements were set aside those were 25 of 29, 10 of 15 and, for three hosts, 6%. No formation energy was checked against a measurement. In r²SCAN+rVV10, and mostly in Mo and W dichalcogenides, a cell about twice as large moved formation energies and levels by 0.02 eV on average (under 1% of the mean energy or gap), though a shallow carrier's can move by 0.2. In that functional VASP repeated 49 formation energies to 0.02 eV on average (0.7% of their mean size), and 99 levels to under 0.01 eV (0.3% of the gap). In 59 cases from across this kind, a search with three times the starts found an HSE06 state that was over 0.1 eV lower (4% of a typical gap) at 10 of 195 charges, by up to 0.85 eV, though at none in a Mo or W dichalcogenide.", "definitions": "A defect counts as named while its guests stay near their sites and no other atom leaves its own by most of a bond. Other defects of the same atoms, such as swaps, weren't searched in full. Charge transition levels are thermodynamic, between the lowest shapes and spins found at each charge, and include the weakly screened energy of charging a sheet in vacuum. Of the band gaps, only the screened hybrid's and G₀W₀'s have that energy too, so a level just beyond another method's edge (a negative depth) can be inside a free sheet's gap. The screened hybrid's depths can be a few tenths of an eV too large, as its gap is mostly wider than G₀W₀'s and lacks spin–orbit coupling. A substrate or a dielectric would narrow the gap, and make donors and acceptors shallower. A carrier spreads over the cell if its mean weight on the outer half of the atoms is over 60% of that on all. A charge that is only such a carrier isn't counted, and a method that doesn't hold a charge has no value for its levels. A defect that is positive at mid-gap acts as a donor, and one that is negative as an acceptor, while a neutral one may still be a deep trap. There two charges are given where a level lies within 0.1 eV, and a neutral defect's spread carrier counts as given up. The screening length is 2π times the in-plane polarisability. One-electron levels are Kohn–Sham eigenvalues above that method's valence band, aligned by the far atoms with no charge correction. They're among the ten bands on either side of the last filled one, less those that spread over the cell. Without spin or spin–orbit coupling each holds two electrons. HSE06's solid reservoirs have r²SCAN+rVV10's cells, which are scaled to its own minimum unless they hold layers, chains or molecules. In a limit that is rich in one of the host's elements, the monolayer sets the other's, and no further compound is considered. A method in which the monolayer is unstable against its elements has no such limits. Heights count from the bent sheet, and nearest atoms are in Å from the defect's middle, with z along the normal. Moments are Hirshfeld's. A small v is a vacancy.", "notes": ["In HSE06 and r²SCAN+rVV10 neutral N_ad is metastable, since the same atoms are lower as another defect, which is described at the end. No barrier between them was calculated, and no other neutral value is of that form.", "In r²SCAN+rVV10 the level to the charge +2 lies well inside the valence band, and isn't listed.", "At the charge -2, r²SCAN+rVV10 didn't hold a further electron at the defect."], "host_values": {"lattice_constants_Å": {"HSE06": [3.15], "r²SCAN+rVV10": [3.172], "rev-vdW-DF2": [3.17]}, "bonds_in_HSE06_Å": {"Mo–S": [2.39]}, "band_gap_eV": {"HSE06": 2.22, "screened hybrid": 2.75, "r²SCAN+rVV10": 1.77, "rev-vdW-DF2": 1.73, "r²SCAN+rVV10 with spin–orbit coupling": 1.73, "G₀W₀ from r²SCAN, on HSE06's structure": 2.49}, "valence_band_from_the_vacuum_eV": {"HSE06": -6.38, "screened hybrid": -6.66, "r²SCAN+rVV10": -6.16, "rev-vdW-DF2": -6.16, "r²SCAN+rVV10 with spin–orbit coupling": -6.12}, "static_screening_length_in_r²SCAN+rVV10_Å": 42.2, "formation_energy_eV_per_formula_unit": {"HSE06": -2.92, "r²SCAN+rVV10": -2.78, "rev-vdW-DF2": -2.68}}, "formation_energy_when_neutral_eV": {"caution": "Some of these results are doubtful; see the notes after them.", "from N₂ gas": {"HSE06": 4.04, "r²SCAN+rVV10": 3.67, "rev-vdW-DF2": 3.69}, "notes_on_the_results": {"caution": ["At the charge 0 the same atoms were 1.6 eV lower as another defect, in HSE06, which isn't counted."]}}, "energy_released_as_the_free_neutral_atom_joins_the_sheet_eV": {"HSE06": 0.86, "r²SCAN+rVV10": 1.13, "rev-vdW-DF2": 1.47}, "charge_with_the_Fermi_level_at_mid_gap": {"HSE06": "0", "screened hybrid": "0", "r²SCAN+rVV10": "0", "rev-vdW-DF2": "0"}, "charges_stable_within_the_gap": {"HSE06": [1, 0, -1], "screened hybrid": [1, 0, -1]}, "charge_transition_levels": [{"transition": "(+1/0)", "caution": "Some of these results are doubtful; see the notes after them.", "from_the_vacuum_eV": {"HSE06": -6.0, "screened hybrid": -6.11, "r²SCAN+rVV10": -5.99, "rev-vdW-DF2": -5.83, "r²SCAN+rVV10 with spin–orbit coupling": -5.99}, "above_the_valence_band_eV": {"HSE06": 0.38, "screened hybrid": 0.55, "r²SCAN+rVV10": 0.17, "rev-vdW-DF2": 0.33, "r²SCAN+rVV10 with spin–orbit coupling": 0.14}, "below_the_conduction_band_eV": {"HSE06": 1.84, "screened hybrid": 2.21, "r²SCAN+rVV10": 1.6, "rev-vdW-DF2": 1.4, "r²SCAN+rVV10 with spin–orbit coupling": 1.59}, "notes_on_the_results": {"caution": ["At the charge +1 the same atoms were 1.1 eV lower as another defect, in r²SCAN+rVV10's rough search, which isn't counted. At the charge 0 the same atoms were 1.6 eV lower as another defect, in HSE06, which isn't counted."]}}, {"transition": "(0/-1)", "caution": "Some of these results are doubtful; see the notes after them.", "from_the_vacuum_eV": {"HSE06": -4.81, "screened hybrid": -4.87, "r²SCAN+rVV10": -4.92, "rev-vdW-DF2": -5.08, "r²SCAN+rVV10 with spin–orbit coupling": -4.92}, "above_the_valence_band_eV": {"HSE06": 1.56, "screened hybrid": 1.79, "r²SCAN+rVV10": 1.24, "rev-vdW-DF2": 1.08, "r²SCAN+rVV10 with spin–orbit coupling": 1.21}, "below_the_conduction_band_eV": {"HSE06": 0.66, "screened hybrid": 0.96, "r²SCAN+rVV10": 0.52, "rev-vdW-DF2": 0.65, "r²SCAN+rVV10 with spin–orbit coupling": 0.52}, "notes_on_the_results": {"caution": ["At the charge 0 the same atoms were 1.6 eV lower as another defect, in HSE06, which isn't counted."]}}], "agreement_of_the_methods": "HSE06, r²SCAN+rVV10 and rev-vdW-DF2 agree on the sign of the formation energy from the elements, and span 0.37 eV, or 9% of the largest. HSE06, screened hybrid, r²SCAN+rVV10 and rev-vdW-DF2 agree on its charge at mid-gap. From the vacuum, the 4 functionals' (+1/0) levels span 0.28 eV, or 13% of HSE06's gap. From the vacuum, the 4 functionals' (0/-1) levels span 0.27 eV, or 12% of HSE06's gap.", "states": [{"charge": 1, "method": "HSE06", "net_spin_μB": 0, "structure": "One N lies 0.01 Å beyond the sheet's outer plane of atoms, with 1 S at 1.56 Å and 2 Mo at 2.02 and 2.35 Å. Of the host's atoms, these have drawn apart: Mo–S from 2.39 to 3.13 Å.", "Bader_charges_e": ["N -1.35"], "one_electron_levels_in_the_gap_eV": {"HSE06": ["1.51: empty, 45% on S, 38% on Mo, 17% on N"], "r²SCAN+rVV10 with spin–orbit coupling": ["0.97 (×2): empty", "1.56 (×2): empty"]}, "charge_correction_eV": 0.77, "nearest_atoms": ["N 0.00 0.00 1.67", "S 0.83 1.29 1.97", "Mo 0.49 -1.23 0.15", "Mo -1.02 1.57 0.26", "S -1.13 -2.24 1.61", "S -2.69 0.63 1.68", "S 2.13 -2.11 1.63", "S 0.57 0.67 -1.29", "Mo 2.23 1.67 0.11", "Mo -2.64 -1.19 0.09", "S -1.07 3.49 1.69"], "next_states_found": [{"higher_by_eV": {"HSE06": 0.24}, "net_spin_μB": 2, "structure": "One N lies 1.53 Å beyond the sheet's outer plane of atoms, in line with a site of S along the normal, with 1 S at 1.57 Å."}]}, {"charge": 0, "method": "HSE06", "net_spin_μB": 1, "structure": "One N lies 1.49 Å beyond the sheet's outer plane of atoms, in line with a site of S along the normal, with 1 S at 1.53 Å.", "largest_moments_μB": ["N 0.66", "Mo 0.23", "S 0.08"], "Bader_charges_e": ["N -1.04"], "one_electron_levels_in_the_gap_eV": {"HSE06": ["0.22: down, filled, 40% on Mo, 34% on N, 26% on S", "1.69: down, empty, 39% on N, 37% on Mo, 24% on S"], "r²SCAN+rVV10 with spin–orbit coupling": ["0.06: filled", "0.25: filled", "1.02: empty"]}, "nearest_atoms": ["N 0.00 0.00 3.04", "S 0.10 -0.06 1.51", "S -3.08 -0.05 1.55", "S -1.50 2.69 1.55", "S -1.49 -2.78 1.55", "S 1.66 2.69 1.55", "Mo -1.52 0.88 0.01", "S 1.65 -2.78 1.54", "S 3.24 -0.04 1.54", "Mo 1.68 0.89 -0.02", "Mo 0.07 -1.90 -0.02"], "next_states_found": [{"higher_by_eV": {"HSE06": 0.22}, "net_spin_μB": 1, "structure": "One N lies 1.54 Å from the sheet's middle plane, with 1 S at 1.58 Å and 2 Mo at 2.14 Å. Of the host's atoms, these have drawn apart: Mo–S from 2.39 to 3.04 Å and Mo–S from 2.39 to 3.05 Å."}]}, {"charge": -1, "method": "HSE06", "net_spin_μB": 0, "structure": "One N lies 1.49 Å beyond the sheet's outer plane of atoms, in line with a site of S along the normal, with 1 S at 1.47 Å.", "Bader_charges_e": ["N -1.36"], "one_electron_levels_in_the_gap_eV": {"HSE06": ["0.73 (×2): filled, 38% on N, 36% on Mo, 25% on S"], "r²SCAN+rVV10 with spin–orbit coupling": ["0.75 (×4): filled"]}, "charge_correction_eV": 0.87, "nearest_atoms": ["N 0.00 0.00 3.01", "S 0.00 0.00 1.54", "S -1.57 2.71 1.53", "S 1.57 2.71 1.53", "S 3.13 0.00 1.53", "S -3.13 0.00 1.53", "S -1.56 -2.72 1.53", "S 1.56 -2.72 1.53", "Mo -1.60 0.92 -0.05", "Mo 1.60 0.92 -0.05", "Mo 0.00 -1.84 -0.05"]}], "lowest_neutral_shapes_of_the_search": [{"method": "r²SCAN+rVV10, roughly, in the small cell", "above_the_lowest_eV": 0.0, "net_spin_μB": 1, "structure": "One N lies 1.50 Å beyond the sheet's outer plane of atoms, in line with a site of S along the normal, with 1 S at 1.53 Å."}, {"method": "r²SCAN+rVV10, roughly, in the small cell", "above_the_lowest_eV": 0.16, "net_spin_μB": 1, "structure": "One N lies 1.54 Å from the sheet's middle plane, with 1 S at 1.59 Å and 2 Mo at 2.16 Å. Of the host's atoms, these have drawn apart: Mo–S from 2.40 to 3.07 Å (×2)."}, {"method": "r²SCAN+rVV10, roughly, in the small cell", "above_the_lowest_eV": 0.46, "net_spin_μB": 1, "structure": "One N lies 0.44 Å beyond the sheet's outer plane of atoms, with 1 S at 1.58 Å and 1 Mo at 2.14 Å. Of the host's atoms, these have drawn apart: Mo–S from 2.40 to 3.11 Å."}, {"method": "r²SCAN+rVV10, roughly, in the small cell", "above_the_lowest_eV": 1.02, "net_spin_μB": 1, "structure": "One N lies 0.79 Å beyond the sheet's outer plane of atoms, with 1 S at 1.55 Å and 1 Mo at 2.33 Å."}], "the_same_neutral_atoms_as_another_defect": {"lower_by_eV": {"HSE06": 1.55, "r²SCAN+rVV10": 1.53}, "method": "HSE06", "net_spin_μB": 1, "structure": "One S lies 1.24 Å outwards and 0.06 Å sideways from a site of S, with 1 N at 1.65 Å. From it, that site's other neighbours are 3 Mo at 3.27 and 3.35 (×2) Å. One N lies 0.41 Å inwards from a site of S, with 1 S at 1.65 Å and 3 Mo at 2.12 (×2) and 2.14 Å."}, "run_times": ["r²SCAN+rVV10 single point in our DFT code (48 atoms): 16 s on 4 vCPUs (AMD EPYC).", "r²SCAN+rVV10 rough relaxations of the search, up to eight in turn, in our DFT code, 17 runs (49 atoms): 37 to 1,929 s each on 4 vCPUs (AMD EPYC, Intel Xeon).", "relaxations with a learned potential, and not DFT (49 atoms): 7 s on one shared H100.", "relaxations with the learned potential PET-MAD, and not DFT (49 atoms): 77 s on 16 vCPUs (Intel Xeon).", "r²SCAN+rVV10 single point in our DFT code, 5 runs (108 to 109 atoms): 28 to 89 s each on 16 vCPUs (AMD EPYC).", "r²SCAN+rVV10 relaxation in our DFT code, 12 runs (109 atoms): 49 to 393 s each on 16 vCPUs (AMD EPYC, Intel Xeon).", "HSE06 single point in our DFT code (108 atoms): 13 s on one H200.", "HSE06 relaxation in our DFT code, 5 runs (109 atoms): 14 to 21 s each on one H200.", "HSE06 relaxation in our DFT code, 2 runs (109 atoms): 28 to 31 s each on one H100.", "r²SCAN+rVV10 search for a lower electronic state in our DFT code, 4 runs (109 atoms): 220 to 749 s each on 16 vCPUs (AMD EPYC, Intel Xeon).", "HSE06 search for a lower electronic state in our DFT code, 3 runs (109 atoms): 55 to 62 s each on one H100.", "HSE06 search for a lower electronic state in our DFT code (109 atoms): 44 s on one H200.", "screened hybrid single point in our DFT code (108 atoms): 24 s on one H200.", "screened hybrid single point with a search for a lower electronic state in our DFT code, 3 runs (109 atoms): 36 to 102 s each on one H200.", "rev-vdW-DF2 single point in our DFT code (108 atoms): 30 s on 16 vCPUs (AMD EPYC).", "rev-vdW-DF2 relaxation with a search for a lower electronic state in our DFT code, 3 runs (109 atoms): 54 to 179 s each on 16 vCPUs (AMD EPYC).", "r²SCAN+rVV10 spin–orbit single point in our DFT code (108 atoms): 11 s on one H200.", "r²SCAN+rVV10 spin–orbit single point with a search for a lower electronic state in our DFT code, 2 runs (109 atoms): 16 to 19 s each on one H200.", "r²SCAN+rVV10 spin–orbit single point with a search for a lower electronic state in our DFT code (109 atoms): 36 s on one H100."]}